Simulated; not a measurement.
{"formula": "HgZn2S3", "space_group": "Fdd2", "property": "vacancy", "of": {"defect": "Hg vacancy", "charge": 0}, "method": {"name": "r²SCAN supercell, relaxed in a fixed cell", "program": "dft", "known_error": "In 25 pure metals the vacancy's energy was 0.3 eV from the measured one on average and up to 1.1 eV off, and five vacancies other than O's in compounds with a gap were 0.2 to 1.1 eV too low; no alloy or metallic compound was checked, and of magnetic compounds only two oxides, whose O vacancies were 0.3 and 0.9 eV too high."}, "notes": ["It is in a supercell of 72 atoms that repeats every 11.1 Å.", "In the compound the chemical potential of Hg is at most its element's, and wherever it is lower, the vacancy costs less by as much.", "Only the neutral defect was calculated, though in a crystal with a gap a charged one may cost less.", "The values leave out spin–orbit coupling.", "The remaining notes are on the crystal's structure and ground state.", "The gap in r²SCAN is typically 20 to 30% too narrow, by our tests."], "caution": "Some of these results are doubtful; see the notes after them.", "structure": {"cell": {"a": 7.88, "b": 23.652, "c": 11.056}, "sites": [["Hg", "16b", 0.0033, 0.1707, 0], ["Zn", "8a", 0, 0, 0.4993], ["Zn", "8a", 0, 0, 0.9994], ["Zn", "16b", 0.0003, 0.165, 0.4996], ["S", "16b", 0.0012, 0.2584, 0.1338], ["S", "16b", 0.0161, 0.4207, 0.6224], ["S", "16b", 0.0174, 0.0824, 0.617]], "relaxed_in": "r²SCAN", "starting_structure": "a calculated one from the Alexandria database"}, "values": {"formation_energy_with_its_atom_put_in_its_element_eV": 2.69, "element_as": "solid Hg (space group R-3m)", "change_of_net_moment_muB": 0.0}, "ground_state": {"method": "r²SCAN", "program": "dft", "energy_above_hull_meV_per_atom": 21, "magnetic_order": "none"}, "notes_on_the_results": {"notes": ["With no atom moved, it would take 3.24 eV in a run without spin, and perhaps far less with spin.", "Relaxing moves the nearest atoms: 4 S by 0.15 to 0.79 Å inwards. The distances that shorten by 0.4 Å or more, to under 3.6 Å, are 1 S–S from 4.02 to 2.11 Å, 1 S–Zn from 4.64 to 3.57 Å and 1 S–S from 4.13 to 3.57 Å.", "The crystal's gap in r²SCAN is 1.46 eV, and the vacancy leaves no level deep in it, and no free electrons or holes.", "A learned potential (PET-OMat) gave DFT its first guess, and found no other low minimum by pushing the atoms around this vacancy. Four further starting structures for DFT had a new bond between two of the vacancy's anions. One of those gave the lowest form. Also relaxed: the same site from a starting structure with bonded anions, 0.12 eV higher (its largest move is S's 1.06 Å and its shortest new contact is S–S at 2.13 Å); the same site from its first guess, 0.14 eV higher (its largest move is S's 0.26 Å); the same site from a starting structure with bonded anions, 0.27 eV higher (its largest move is S's 1.13 Å and its shortest new contact is S–S at 2.11 Å); the same site from a starting structure with bonded anions, 0.42 eV higher."]}, "run_times": {"this_property": ["The learned potential PET-OMat, relaxations of a supercell with a vacancy (71 atoms, 1 defect position): 32 s on 16 vCPUs (Intel Xeon).", "r²SCAN relaxation in a fixed cell, 6 runs (4 k-points): from 29 s to 98 s (both of those: 71 atoms, 7 steps) on 16 vCPUs (Intel Xeon), summing to 5.3 min.", "r²SCAN single point, 15 runs: from 18 s (71 atoms, 4 k-points, spin-polarised) to 2.1 min (71 atoms, 3×3×3 k-mesh) on 16 vCPUs, summing to 12 min.", "r²SCAN single point (24 atoms, 12 k-points): 29 s on 4 vCPUs (Intel Xeon).", "Together these used 4.9 vCPU-hours.", "Its runs, timed or not, include those on the perfect crystal, but not any shared ones behind its element's energy."]}}